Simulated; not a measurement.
{"formula": "WAl5", "space_group": "P6_322", "property": "shifts of the vibrations at Γ with pressure", "method": {"name": "harmonic modes at Γ, from force constants by perturbation theory in r²SCAN, in cells with 2% less and more volume, with the shape and atoms relaxed", "program": "The DFT code, with our own scripts for the modes and their slopes", "known_error": "In our only test on a metal, Sb, the slope was nearly twice the measured one, while in 14 insulators without moments, half of 62 measured slopes, all under 10 cm⁻¹ per GPa, were met within 0.4."}, "notes": ["A Grüneisen parameter is −d ln ν/d ln V, and a slope is that times the frequency over the bulk modulus, both at zero pressure and 0 K.", "In our tests, two codes' Grüneisen parameters differed by up to 0.15 for lines above 170 cm⁻¹, and mostly by up to 0.4 for those from 90 to 150, and none under 90 was compared. For a line near 90 cm⁻¹ that pressure softens fast, they were −5.9 and −4.4.", "The k-points can move a metal's low modes far: in our tests a denser mesh raised one by half in one metal, and made a large imaginary one real in another.", "The values leave out spin–orbit coupling."], "caution": "Some of these results are doubtful; see the notes after them.", "values": {"highest_mode_slope_cm-1_per_GPa": 4.2, "highest_mode_gruneisen_parameter": 1.38, "least_gruneisen_parameter_of_modes_from_50_cm-1": 1.1, "modes": [{"frequency_cm-1": 119, "symmetry": "E2", "allowed_in": "Raman", "gruneisen_parameter": 1.3, "slope_cm-1_per_GPa": 1.1, "kinetic_energy_and_motion": "W 89%"}, {"frequency_cm-1": 160, "symmetry": "E2", "allowed_in": "Raman", "gruneisen_parameter": 1.1, "slope_cm-1_per_GPa": 1.3, "kinetic_energy_and_motion": "Al 100%"}, {"frequency_cm-1": 162, "symmetry": "E1", "allowed_in": "Raman and infrared", "gruneisen_parameter": 1.6, "slope_cm-1_per_GPa": 1.8, "kinetic_energy_and_motion": "Al 64%, W 36%"}, {"frequency_cm-1": 238, "symmetry": "E1", "allowed_in": "Raman and infrared", "gruneisen_parameter": 1.93, "slope_cm-1_per_GPa": 3.3, "kinetic_energy_and_motion": "Al 98%"}, {"frequency_cm-1": 270, "symmetry": "E1", "allowed_in": "Raman and infrared", "gruneisen_parameter": 1.75, "slope_cm-1_per_GPa": 3.4, "kinetic_energy_and_motion": "Al 98%"}, {"frequency_cm-1": 309, "symmetry": "A1", "allowed_in": "Raman", "gruneisen_parameter": 1.86, "slope_cm-1_per_GPa": 4.1, "kinetic_energy_and_motion": "Al 100%"}, {"frequency_cm-1": 338, "symmetry": "E1", "allowed_in": "Raman and infrared", "gruneisen_parameter": 1.65, "slope_cm-1_per_GPa": 4.0, "kinetic_energy_and_motion": "Al 98%"}, {"frequency_cm-1": 369, "symmetry": "E2", "allowed_in": "Raman", "gruneisen_parameter": 1.59, "slope_cm-1_per_GPa": 4.2, "kinetic_energy_and_motion": "Al 100%"}, {"frequency_cm-1": 370, "symmetry": "E1", "allowed_in": "Raman and infrared", "gruneisen_parameter": 1.58, "slope_cm-1_per_GPa": 4.2, "kinetic_energy_and_motion": "Al 100%"}, {"frequency_cm-1": 422, "symmetry": "A2", "allowed_in": "infrared", "gruneisen_parameter": 1.38, "slope_cm-1_per_GPa": 4.2, "kinetic_energy_and_motion": "Al 100%"}], "other_modes_as_cm-1_and_gruneisen_parameter": [[152, 1.6], [173, 1.2], [214, 1.77], [223, 2.23], [257, 1.69], [261, 1.33], [316, 1.25], [322, 1.2], [341, 1.45], [346, 1.64], [355, 1.53], [365, 1.72]], "bulk_modulus_GPa": 139, "percent_change_of_axes_for_1_percent_of_volume": {"a": 0.35, "c": 0.29}}, "structure": {"cell": {"a": 4.869, "c": 8.831}, "sites": [["W", "2c", "1/3", "2/3", 0.25], ["Al", "2b", 0, 0, 0.25], ["Al", "2d", "1/3", "2/3", 0.75], ["Al", "6g", 0.6629, 0, 0]], "relaxed_in": "r²SCAN", "starting_structure": "a calculated one from the Materials Project"}, "ground_state": {"method": "r²SCAN", "program": "dft", "energy_above_hull_meV_per_atom": 0, "magnetic_order": "none"}, "notes_on_the_results": {"notes": ["If it's really a metal, free electrons largely hide the infrared lines.", "A separate calculation of its harmonic spectrum, by frozen waves, found no imaginary mode at its own wavevectors."]}, "run_times": {"this_property": ["r²SCAN relaxation in a fixed cell, 5 runs (12 atoms, 600 k-points): from 5 s (1 step) to 12 s (3 steps) on 16 vCPUs (AMD EPYC), summing to 42 s.", "r²SCAN DFPT Γ-point phonons with their ground state, 3 runs (12 atoms, 600 k-points): 2.6 to 4.1 min each on 16 vCPUs (AMD EPYC), summing to 9.6 min.", "Together these used 2.8 vCPU-hours."]}}